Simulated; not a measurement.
{"formula": "Eu2O2Cl", "space_group": "P-3m1", "property": "relaxed structure and formation energy", "method": {"name": "r²SCAN", "program": "dft", "known_error": "On oxides and halides in our tests, it missed measured formation enthalpies by 0.07 eV per atom and volumes by 1% on average. Its competing phases and elements may have used any of our builds. Put on one zero, their energies agreed within 0.13 meV per atom in nine of ten, but about one magnetic run in fifty ended in another state."}, "notes": ["A learned potential took the relaxation's first steps, and DFT finished it. No distortion of lower symmetry was looked for, except any that an order of spins or orbitals brings, so the crystal may be unstable against one.", "The hull is built from a list of measured and predicted phases of these elements, in the same method. Most of those were relaxed by a learned potential and then loosely by DFT, which in a few left the potential's cell as it was.", "The formation energy is relative to distorted bcc Eu (antiferromagnetic in r²SCAN), O₂ molecules and Cl₂ molecules.", "r²SCAN can make the volume of a compound of divalent Eu 5% too small. It also binds trivalent Eu too weakly, by about 0.6 eV for each Eu atom beyond its usual error, in our test against measurement.", "r²SCAN can choose the wrong magnetic order in a metal."], "caution": "Some of these results are doubtful; see the notes after them.", "values": {"formation_energy_eV_per_atom": -3.177, "energy_above_hull_meV_per_atom": 0, "cohesive_energy_eV_per_atom": 5.45, "band_gap_eV": 0.0, "states_at_fermi_level_per_eV_per_atom": 1.71, "unenhanced_sommerfeld_coefficient_mJ_per_K2_per_mol_of_atoms": 4.03, "density_g_per_cm3": 6.47, "volume_Å3_per_atom": 19.07, "magnetic_order": "ferromagnetic", "kind_of_order_is_decided_in_this_method": true, "net_moment_μB_per_formula_unit": 13.0, "dimensions_of_bonding": 3, "is_polar": false, "nearest_neighbours_Å": {"Eu–O": 2.33, "Eu–Cl": 3.12}, "neighbours": {"Eu": "4 O (3 at 2.33 and 1 at 2.35 Å) and 3 Cl at 3.12 Å", "O": "4 Eu (3 at 2.33 and 1 at 2.35 Å)", "Cl": "6 Eu at 3.12 Å"}, "shortest_distances_of_other_pairs_Å": {"Eu–Eu": 3.62}, "lowest_mixture_of_other_formulas": [{"formula": "Eu3O4", "space_group": "Pnma", "share_of_atoms": 0.672, "formation_energy_eV_per_atom": -3.175, "structure_is_from": "the Materials Project"}, {"formula": "Eu4OCl6", "space_group": "P6_3mc", "share_of_atoms": 0.176, "formation_energy_eV_per_atom": -2.846, "structure_is_from": "the Materials Project"}, {"formula": "Eu6Cl13", "space_group": "C2/c", "share_of_atoms": 0.152, "formation_energy_eV_per_atom": -2.754, "structure_is_by_analogy": true}], "energy_above_that_mixture_meV_per_atom": -123}, "structure": {"cell": {"a": 3.944, "c": 7.077}, "sites": [["Eu", "2d", "1/3", "2/3", 0.3009], ["O", "2d", "1/3", "2/3", 0.6326], ["Cl", "1a", 0, 0, 0]], "relaxed_in": "r²SCAN", "before_relaxation": {"source": "a guess, made by putting other elements into another crystal's structure, and relaxing or resizing it with learned potentials", "space_group": "P-3m1", "cell": {"a": 3.934, "c": 7.088}, "sites": [["Eu", "2d", "1/3", "2/3", 0.3005], ["O", "2d", "1/3", "2/3", 0.6331], ["Cl", "1a", 0, 0, 0]]}}, "notes_on_the_results": {"notes": ["The states at the Fermi level are averaged over about 0.1 eV. Its bands overlap so little that this average may be what gives it most of them, so they and the Sommerfeld coefficient are only rough.", "Through its 4 O and 3 Cl, Eu shares edges with 12 Eu, and corners with 3 Eu.", "Another structure of this formula, one built by analogy with a form of Eu₂O₂Br, in space group C2/m, lies 58 meV per atom above the crystal.", "The relaxed crystal is itself among the listed phases, one built by analogy with a form of Pu₂O₂Cl.", "Its Eu has a moment of about 6 μB, which marks it as trivalent, or nearly so. The real trivalent ion has no moment in its ground state, since its orbital moment, which is left out here, cancels its spin. r²SCAN also puts its one empty majority-spin 4f level at or just above the Fermi level, which closes any real gap or makes it far too narrow.", "It has no gap, as the valence and conduction bands overlap, by at least 0.14 eV. r²SCAN puts europium's filled 4f states too high, which often closes a gap, and then makes its magnetic order unreliable. In that functional the crystal's electrons nearly fill whole bands, so the real one may well be a semiconductor."]}, "run_times": {"relaxation_and_ground_state": ["The learned potential PET-OMat, first guess at the structure, which DFT may not use (5 atoms): 10 s on 4 vCPUs (Intel Xeon).", "r²SCAN single point, 15 runs (spin-polarised): from 8 s (5 atoms, 243 k-points, light settings) to 45 s (5 atoms, 1,352 k-points) on 4 vCPUs (Intel Xeon), summing to 4.2 min.", "r²SCAN single point, 6 runs (spin-polarised): from 5 s (10 atoms, 250 k-points, light settings) to 30 s (20 atoms, 144 k-points, light settings) on 16 vCPUs, summing to 81 s.", "r²SCAN relaxation (5 atoms, 450 k-points, spin-polarised, 5 steps): 5 s on 16 vCPUs (AMD EPYC).", "r²SCAN single point with band energies (5 atoms, 1,352 k-points, bands at 320 k-points, spin-polarised): 20 s on 16 vCPUs (Intel Xeon).", "r²SCAN single point with band energies, 2 runs (5 atoms, 1,352 k-points, spin-polarised): 43 s (bands at 16 k-points) and 48 s (bands at 21 k-points) on 4 vCPUs (Intel Xeon).", "Together these used 52 vCPU-minutes."]}}